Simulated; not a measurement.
{"formula": "Sr2Au4GeSi3", "space_group": "P-4m2", "property": "band gap", "method": {"name": "HSE06, without phonons or spin–orbit coupling", "program": "dft", "known_error": "In our tests HSE06 closed several narrow gaps, of up to 0.3 eV, and an optical one of 0.75 eV. A zero can also be false where the real crystal has a lower symmetry."}, "values": {"band_gap_eV": 0.0, "band_gap_with_spin_orbit_eV": null}, "structure": {"cell": {"a": 4.422, "c": 10.414}, "sites": [["Sr", "2g", 0, 0.5, 0.2481], ["Au", "1a", 0, 0, 0], ["Au", "1b", 0.5, 0.5, 0], ["Au", "2g", 0, 0.5, 0.6337], ["Ge", "1c", 0.5, 0.5, 0.5], ["Si", "1d", 0, 0, 0.5], ["Si", "2g", 0, 0.5, 0.8713]], "relaxed_in": "r²SCAN", "starting_structure": "a calculated one from the Alexandria database"}, "ground_state": {"method": "r²SCAN", "program": "dft", "energy_above_hull_meV_per_atom": 36, "band_gap_eV": 0.0, "band_gap_with_spin_orbit_eV": 0.0, "magnetic_order": "none"}, "notes_on_the_results": {"notes": ["HSE06 with spin–orbit coupling wasn't run, since so plain a metal would have no gap with it either."]}, "run_times": {"this_property": ["HSE06 single point with band energies (10 atoms, 72 k-points, bands at 6 k-points): 30 s on 16 vCPUs (AMD EPYC)."]}}